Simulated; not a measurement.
{"formula": "FeBO3", "space_group": "R-3c", "property": "the electronic and static permittivities, Born charges and optical vibrations at Γ", "method": {"name": "the dielectric response, starting from the crystal as relaxed in PBE+U (U = 3.5 eV on Fe)", "program": "our DFT code", "run_in": "PBE+U", "as_run": ["Our DFT code calculated the response to a field and the vibrations at Γ by perturbation theory in PBE+U, for the relaxed crystal, in its magnetic order."], "by_quantity": ["birefringence: PBE+U, of the electrons alone, at long wavelengths; in size", "refractive index: PBE+U, of the electrons alone, at long wavelengths"], "in_general": "Perturbation theory gives the electronic permittivity and, except in most magnets, the Born charges. Where it can't take the ground state's functional, another stands in. Harmonic vibrations give the ions' part. Against measurements, r²SCAN's electronic permittivity was typically 5% off (HSE06's 2%), at worst 31% high or 66% low, and the top frequency 3%. Across 120 crystals, r²SCAN's static permittivity was typically 4% off below 20, and 21% above. Our DFT code gives the electrons' response and force constants. A repeat uses VASP. Our own scripts take slopes where runs give only forces or Berry phases, impose symmetry and sum rules, find the modes, and apply Gonze and Lee's formulas."}, "notes": ["Our DFT code calculated the response to a field and the vibrations at Γ by perturbation theory in PBE+U, for the relaxed crystal, in its magnetic order."], "structure": {"cell": {"a": 4.678, "c": 14.742}, "sites": [["Fe", "6b", 0, 0, 0], ["B", "6a", 0, 0, 0.25], ["O", "18e", 0.2962, 0, 0.25]], "relaxed_in": "PBE+U (U = 3.5 eV on Fe)", "starting_structure": "a measured one from the Crystallography Open Database"}, "values": {"electronic_permittivity": 5.8, "static_permittivity": 17.6, "refractive_index": 2.408, "birefringence": 0.096, "lowest_optical_vibration_at_Γ_in_cm⁻¹": 207, "highest_vibration_at_Γ_without_the_longitudinal_shift_in_cm⁻¹": 1184, "highest_vibration_at_Γ_with_the_longitudinal_shift_in_cm⁻¹": 1302}, "notes_on_the_results": {"notes": ["Electronic permittivity ε∞, with the ions held: 5.95 in the plane of a and b and 5.49 along c, with a mean of 5.80. Well below the gap and above the vibrations, the mean gives a refractive index of 2.408, and the birefringence is 0.096, with the lower index for a field along c.", "Born charges in e, as means over directions: Fe +4.08, B +2.48 (principal values +0.82, +3.31 and +3.31), O −2.19 (principal values −2.89, −2.62 and −1.05).", "Static permittivity, with the ions free and the cell held: 16.7 in the plane of a and b and 19.3 along c, with a mean of 17.6. Of the 11.8 that the ions add to the mean, 4.20 comes from the vibration at 310 cm⁻¹ (kinetic energy 60% O and 34% Fe), 3.80 from that at 209 cm⁻¹ (47% Fe and 46% O) and 1.14 from that at 207 cm⁻¹ (77% Fe and 21% O). The polar vibrations' mean frequency, weighted by what each adds and taken over inverse squares, is 259 cm⁻¹.", "Optical vibrations at Γ, without the longitudinal shift, run from 207 to 1184 cm⁻¹, and number 27. The lowest one's kinetic energy is 77% Fe and 21% O, and the highest one's 75% B and 25% O. With the field that a long polar wave brings, the highest frequency in any direction is 1302 cm⁻¹."]}, "run_times": {"this_calculation": ["Our DFT code, PBE+U DFPT Γ-point phonons, permittivity and Born charges with their ground state (10 atoms, 196 k-points, 256-point k-mesh for the field's response in a reduced basis, spin-polarised): 2.7 min on 16 vCPUs (AMD EPYC)."]}}